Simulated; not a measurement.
{"formula": "Tl2WF6", "space_group": "P2_1/c", "property": "magnetic ordering temperature, exchange couplings and magnons", "method": {"name": "r²SCAN+U (U = 3 eV on W) fit to collinear orders' energies, with a classical Monte Carlo", "program": "The DFT code and UppASD 6.0.2", "known_error": "On oxides and fluorides with a U it was mostly too low, and came within a quarter of the measured ordering temperature for 7 of 9 in our first test but only 1 of 11 in a second, where it gave 0.1 to 2 times the measured one, and it was far too high for a ferromagnetic iodide."}, "notes": ["These values belong to the calculated collinear order, which may well not be the real one, and another order would have others.", "The couplings are from the energies of collinear orders, with the relaxed crystal held. 17 runs were made, in cells of up to 36 atoms. The k-meshes have 12 to 24 points.", "The Curie–Weiss temperature is much rougher than an ordering temperature, and can have the wrong sign where couplings compete.", "A coupling's neighbours are the number of such pairs that an atom of its first site has, on average.", "With the same couplings, quantum spins S would have mean-field and Curie–Weiss temperatures (S + 1)/S times as large as these classical ones.", "With a U the couplings and magnons may still be too strong. Classical spins order too low, which can hide that in the temperature.", "The values leave out spin–orbit coupling.", "The remaining notes are on the crystal's structure and ground state.", "The gap in r²SCAN+U may be too narrow, but a U on Mo or W can also open a gap in a crystal that is really a metal.", "The magnetic orders were compared without spin–orbit coupling, which is strong on W, and can change which is lowest.", "r²SCAN+U can choose the wrong magnetic order, or give one to a crystal that really has none."], "caution": "The crystal's structure or ground state is in some doubt; see the notes after the results.", "values": {"curie_temperature_K": 0.37, "mean_field_temperature_K": 0.55, "curie_weiss_temperature_K": 0.55, "model_keeps_the_order": true, "magnon_bandwidth_meV": 0.3, "spin_wave_stiffness_meV_Å2": 0.62, "exchange_stiffness_pJ_per_m": 0.0, "mean_spins_with_what_they_induce_μB": {"W": 2.0}, "chief_couplings": [{"pair": "W–W", "distance_Å": 5.57, "neighbours": 4, "J_meV": 0.01}, {"pair": "W–W", "distance_Å": 6.22, "neighbours": 2, "J_meV": 0.04}, {"pair": "W–W", "distance_Å": 6.82, "neighbours": 4, "J_meV": 0.0}, {"pair": "W–W", "distance_Å": 7.46, "neighbours": 2, "J_meV": 0.01}, {"pair": "W–W", "distance_Å": 7.8, "neighbours": 2, "J_meV": 0.0}, {"pair": "W–W", "distance_Å": 7.97, "neighbours": 2, "J_meV": 0.0}]}, "structure": {"cell": {"a": 6.219, "b": 7.797, "c": 7.965, "beta": 118.02}, "sites": [["Tl", "4e", 0.3186, 0.0622, 0.6883], ["W", "2a", 0, 0, 0], ["F", "4e", 0.1052, 0.0437, 0.2689], ["F", "4e", 0.1878, 0.7132, 0.5674], ["F", "4e", 0.3071, 0.1161, 0.0242]], "relaxed_in": "r²SCAN+U (U = 3 eV on W)", "starting_structure": "a calculated one from the Alexandria database"}, "ground_state": {"method": "r²SCAN+U", "program": "dft", "energy_above_hull_meV_per_atom": 0, "magnetic_order": "ferromagnetic", "kind_of_order_is_decided_in_this_method": false}, "notes_on_the_results": {"notes": ["They are fitted to E = −Σ J e·e over pairs of unit vectors, so a positive J favours parallel spins. There are 6 couplings, out to 8.0 Å, which take in those of longer bonds. The fit misses the energies by 0.00 meV per spin, where those energies span 0.15 meV per spin.", "All of one atom's couplings add up to: W +0.14 meV.", "In the model this order is stable against every small turn, so no spiral, canting or other order lies lower.", "The magnons are from linear spin-wave theory without anisotropy. Their stiffness is the geometric mean of three principal values that run from 0.16 to 1.7 meV Å².", "The remaining notes are on the crystal's structure and ground state.", "The lowest calculated mixture of competing phases rests on the fitted energy of W, with which that metal's compounds are usually off by 0.1 eV for each of its atoms, and seldom by over 0.3. Alloys and other metal-rich compounds of W are left out in r²SCAN+U, and one of them might lower the mixture.", "The magnetic order is undecided, since the lowest states are too close to rank with confidence.", "The gap depends on the order: in r²SCAN+U and on the same k-points, another state, with opposed spins and no net moment, has a gap that is 0.06 eV wider."]}, "run_times": {"this_property": ["r²SCAN+U single point, 16 runs (spin-polarised): from 11 s (18 atoms, 24 k-points) to 28 s (36 atoms, 18 k-points) on 16 vCPUs, summing to 5.3 min.", "r²SCAN+U single point (18 atoms, 24 k-points, spin-polarised): 21 s on 4 vCPUs (Intel Xeon).", "UppASD, classical Heisenberg Monte Carlo temperature scan with the model's ground state and spin waves (2 spins and 16 couplings per cell, supercells of some thousands of spins): 17 s on 16 vCPUs (Intel Xeon).", "Together these used 91 vCPU-minutes."]}}